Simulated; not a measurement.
{"formula": "HfRh4Zn2In", "space_group": "P4/mmm", "property": "phonon-limited electrical resistivity", "method": {"name": "Harmonic phonons and their coupling to the electrons by linear response in PBEsol, with spin–orbit coupling, and then the Boltzmann equation, whose result our own script scales to the converged plasma energy", "program": "dft", "known_error": "In our tests on 16 heavy metals it gave 0.6 to 1.3 times the measured resistivities, and typically 0.85 times."}, "notes": ["The mesh of phonons stands for a supercell 12 Å wide. The electrons' smearing of 0.4 eV, with which the phonons were calculated, can hide a weak charge-density wave. For the sums over the Fermi surface, the phonons and their coupling were interpolated onto a much denser mesh.", "The resistivity that is given without an axis is the inverse of the conductivity's mean over directions, the mean free path is a mean too, and the plasma energy a root mean square.", "In our tests on 19 superconductors, which were without spin–orbit coupling, λ in PBEsol missed the value inferred from experiment by a factor of 1.4 on average.", "It's in PBEsol since we don't run r²SCAN's linear response with spin–orbit coupling."], "caution": "Some of these results are doubtful; see the notes after them.", "values": {"resistivity_300K_microohm_cm": 8.2, "resistivity_by_axis_300K_microohm_cm": {"a": 8.7, "c": 7.4}, "resistivity_rise_300K_percent_per_K": 0.36, "resistivity_77K_microohm_cm": 1.4, "resistivity_of_8nm_wire_along_best_of_three_axes_300K_microohm_cm": 22, "current_weighted_mean_free_path_300K_nm": 36, "drude_lifetime_300K_fs": 48, "electronic_thermal_conductivity_by_wiedemann_franz_300K_W_per_m_K": 89, "plasma_energy_eV": 3.5, "plasma_energy_by_axis_eV": {"a": 3.5, "c": 3.6}, "root_mean_square_fermi_speed_1e6_m_per_s": 0.62, "states_of_both_spins_at_fermi_level_per_eV_per_atom": 0.18, "electron_phonon_coupling_lambda": 0.09, "transport_electron_phonon_coupling": 0.09, "phonon_energy_below_which_half_of_the_transport_coupling_lies_meV": 16, "phonon_energy_below_which_half_of_the_resistivity_at_77K_lies_meV": 13}, "structure": {"cell": {"a": 4.375, "c": 6.26}, "sites": [["Hf", "1a", 0, 0, 0], ["Rh", "4i", 0, 0.5, 0.2498], ["Zn", "1b", 0, 0, 0.5], ["Zn", "1c", 0.5, 0.5, 0], ["In", "1d", 0.5, 0.5, 0.5]], "relaxed_in": "r²SCAN", "starting_structure": "a calculated one from the Open Quantum Materials Database"}, "ground_state": {"method": "r²SCAN", "program": "dft", "energy_above_hull_meV_per_atom": 0, "magnetic_order": "none"}, "notes_on_the_results": {"notes": ["The values aren't for the structure given, but for the one to which it relaxes again in PBEsol without spin–orbit coupling, where its volume is 1.4% smaller.", "In μΩ cm, the resistivity is 1207 times the transport coupling, λ_tr, over the square of the plasma energy in eV, times 0.97 for how fully 300 K excites the phonons, and times 0.94 for the rest: the current favours the states that scatter least, and the bands change within kT of the Fermi level. The rise with temperature and the value at 77 K are by Ziman's formula, which at 77 K lay 10 to 80% above the full Boltzmann equation in our tests.", "The wire is a square one along c, the best of three directions at right angles, whose walls scatter every electron diffusely. Wires in other directions may differ: in our two tests on cubic metals, they gave up to 7% more in NiAl, and about twice as much in ReO₃.", "The mean free path isn't scaled to the converged plasma energy, and its convergence with the mesh for the Fermi surface wasn't checked. With an eighth of the points on the mesh for the Fermi surface, the resistivity comes out within 1%, and the wire's differs by 1%. The density of states on the mesh for the Fermi surface is 4% above the converged one, so λ is probably about as much too high. The figure that is given for the states at the Fermi level is the converged one, and not the mesh's. The phonons' own mesh wasn't refined. At q = (0.5, 0, 0), q = (0.5, 0, 0.5), q = (0.5, 0.5, 0) and q = (0.5, 0.5, 0.5) in the reciprocal axes of the cell that is given, where a distortion would double the primitive cell, the phonons are merely interpolated, so an instability there could be missed."]}, "run_times": {"this_property": ["PBEsol single point, 2 runs (8 atoms): 5 s (72 k-points) and 11 s (720 k-points) on 4 vCPUs (Intel Xeon).", "PBEsol relaxation (8 atoms, 288 k-points, 6 steps): 13 s on 4 vCPUs (Intel Xeon).", "PBEsol+SOC DFPT electron–phonon coupling with its ground state, Boltzmann resistivity and Eliashberg equations (8 atoms, 486 k-points, 18-point q-mesh, 9,216-point fine k- and q-mesh): 38 min on 60 vCPUs (Intel Xeon).", "Together these used 38 vCPU-hours."]}}